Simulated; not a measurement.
{"formula": "AlN", "space_group": "F-43m", "property": "relaxed structure and ground state", "method": {"name": "OFR2", "program": "VASP 6.6.1", "in_general": "The crystal is relaxed with density functional theory in VASP, a plane-wave PAW code, using OFR2, a meta-GGA functional that takes the density's Laplacian in place of the orbitals' kinetic energy, with spin. DFT starts from a learned potential's guess (PET-MAD or PET-OMat) where that lies near the starting structure, and from the starting structure too where the guess goes far. A few collinear magnetic orders are tried wherever a moment survives, and the relaxation keeps the starting symmetry unless such an order lowers it. All this is at 0 K, for perfectly ordered crystals, without zero-point energy, spin–orbit coupling, a Hubbard U or long-range dispersion forces. VASP gives the energies, forces and stresses, and our own optimiser moves the atoms and the cell, with the stress corrected for the finite cutoff. In our tests 14 of 17 magnets with up to four atoms gave a result, for 4 to 38 core-hours each, and most larger ones hadn't after three hours on 16 CPUs. Its stress missed its energy's slope by enough to move the volumes of elemental H, Mn and Fe by 4 to 5%, and its forces on Zr were noisy by up to 0.08 eV/Å. Two elements that it doesn't take here converged in it to energies that seem too low by over 0.1 eV per atom, and a compound could do the same.", "caveats": ["In our tests this functional took one or more elements, which it isn't run on, to energies that seem too low by over 0.1 eV per atom. A compound could do the same."]}, "structure": {"cell": {"a": 4.38}, "sites": [["Al", "4a", 0, 0, 0], ["N", "4c", 0.25, 0.25, 0.25]], "relaxed_in": "OFR2", "starting_structure": "a calculated one from the Materials Cloud three-dimensional crystals database, as copied in the data set Massive Atomic Diversity", "before_relaxation": {"space_group": "F-43m", "cell": {"a": 4.378}, "sites": [["Al", "4a", 0, 0, 0], ["N", "4c", 0.25, 0.25, 0.25]]}}, "values": {"volume_Å3_per_atom": 10.5, "density_g_per_cm3": 3.24, "formation_energy_eV_per_atom": -1.476, "band_gap_eV": 3.41, "least_direct_gap_eV": 4.19, "magnetic_order": "none"}, "notes_on_the_results": {"notes": ["Relaxed AlN: space group F-43m, 2 atoms in the primitive cell, 10.50 Å³ per atom, 3.24 g/cm³", "Neighbours: Al has 4 N at 1.90 Å [AlN₄ tetrahedron]. N has 4 Al at 1.90 Å. The shortest Al–Al distance is 3.10 Å.", "Formation energy: −1.476 eV per atom, from fcc Al (space group Fm-3m) and N₂ molecules.", "Magnetism: no moments survive from a start with parallel spins.", "Band gap (OFR2): 3.41 eV, indirect, from Γ to X. The least direct gap is 4.19 eV, at Γ."]}, "run_times": {"this_calculation": ["VASP, OFR2 single point, 2 runs (2 atoms): 16 s (10×10×10 k-mesh) and 19 s (6×6×6 k-mesh, spin-polarised, light settings) on 4 vCPUs.", "The learned potential PET-OMat, finite-difference Hessian to precondition DFT's relaxation (2 atoms): 7 s on 4 vCPUs (AMD EPYC).", "VASP, OFR2 relaxation (2 atoms, 6×6×6 k-mesh, 3 steps): 30 s on 4 vCPUs (AMD EPYC).", "VASP, OFR2 single point with band energies (2 atoms, 432 k-points, bands at 120 k-points): 36 s on 4 vCPUs (Intel Xeon).", "Together these used 7.2 vCPU-minutes."]}}